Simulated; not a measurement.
{"formula": "GaAl(PO4)2", "space_group": "C2", "property": "infrared spectrum", "method": {"name": "r²SCAN, from the harmonic vibrations at Γ and the Born charges", "program": "dft", "known_error": "In our tests of r²SCAN on 200 measured infrared and Raman lines of 41 crystals, half of the frequencies were within 1.6% and nine in ten within 7%, soft ones worst, but no intensity was compared with a measurement."}, "notes": ["By symmetry, the optical modes are 16A + 17B, seen in both Raman and infrared spectra.", "Only a few kinds of bond are examined in naming a mode's motion, so it may also stretch others.", "The lines are at their harmonic, transverse frequencies. Stability away from Γ wasn't calculated. Intensities are areas, averaged over directions and for a mole of the formula as it's written. A relative one has the largest as 100. Brackets give the direction of the field that is absorbed. Only the main shares of the kinetic energy are given.", "The remaining notes are on the crystal's structure and ground state.", "The gap in r²SCAN is typically 20 to 30% too narrow, by our tests."], "caution": "Some of these results are doubtful; see the notes after them.", "values": {"infrared_active_lines": 33, "strongest_line_cm-1": 1107, "its_intensity_km_per_mol": 1148, "total_intensity_km_per_mol": 8455, "highest_polar_longitudinal_frequency_cm-1": 1237, "lines": [{"frequency_cm-1": 60, "symmetry": "B (⊥ b)", "relative_intensity": 0, "raman_active": true, "kinetic_energy": "O 94%", "motion": "turns PO₄ groups"}, {"frequency_cm-1": 105, "symmetry": "B (⊥ b)", "relative_intensity": 0, "raman_active": true, "kinetic_energy": "O 55%, Ga 20%, P 16%"}, {"frequency_cm-1": 132, "symmetry": "A (∥ b)", "relative_intensity": 1, "raman_active": true, "kinetic_energy": "O 81%, P 16%"}, {"frequency_cm-1": 150, "symmetry": "B (⊥ b)", "relative_intensity": 1, "raman_active": true, "kinetic_energy": "O 70%, Ga 21%", "motion": "turns PO₄ groups"}, {"frequency_cm-1": 165, "symmetry": "A (∥ b)", "relative_intensity": 0, "raman_active": true, "kinetic_energy": "O 57%, P 19%, Ga 17%"}, {"frequency_cm-1": 173, "symmetry": "A (∥ b)", "relative_intensity": 0, "raman_active": true, "kinetic_energy": "O 84%", "motion": "turns PO₄ groups"}, {"frequency_cm-1": 204, "symmetry": "B (⊥ b)", "relative_intensity": 6, "raman_active": true, "kinetic_energy": "O 76%"}, {"frequency_cm-1": 261, "symmetry": "A (∥ b)", "relative_intensity": 2, "raman_active": true, "kinetic_energy": "O 71%, Ga 22%"}, {"frequency_cm-1": 285, "symmetry": "B (⊥ b)", "relative_intensity": 15, "raman_active": true, "kinetic_energy": "O 46%, Ga 42%"}, {"frequency_cm-1": 338, "symmetry": "A (∥ b)", "relative_intensity": 9, "raman_active": true, "kinetic_energy": "O 78%"}, {"frequency_cm-1": 344, "symmetry": "B (⊥ b)", "relative_intensity": 0, "raman_active": true, "kinetic_energy": "O 98%", "motion": "bends PO₄ groups"}, {"frequency_cm-1": 363, "symmetry": "A (∥ b)", "relative_intensity": 0, "raman_active": true, "kinetic_energy": "O 82%, P 16%"}, {"frequency_cm-1": 375, "symmetry": "A (∥ b)", "relative_intensity": 4, "raman_active": true, "kinetic_energy": "O 93%", "motion": "bends PO₄ groups"}, {"frequency_cm-1": 388, "symmetry": "B (⊥ b)", "relative_intensity": 10, "raman_active": true, "kinetic_energy": "O 52%, Al 39%"}, {"frequency_cm-1": 415, "symmetry": "B (⊥ b)", "relative_intensity": 14, "raman_active": true, "kinetic_energy": "O 59%, Ga 30%"}, {"frequency_cm-1": 420, "symmetry": "A (∥ b)", "relative_intensity": 32, "raman_active": true, "kinetic_energy": "O 60%, Al 34%"}, {"frequency_cm-1": 491, "symmetry": "A (∥ b)", "relative_intensity": 0, "raman_active": true, "kinetic_energy": "O 90%", "motion": "bends PO₄ groups"}, {"frequency_cm-1": 493, "symmetry": "B (⊥ b)", "relative_intensity": 26, "raman_active": true, "kinetic_energy": "O 85%", "motion": "bends PO₄ groups"}, {"frequency_cm-1": 523, "symmetry": "B (⊥ b)", "relative_intensity": 27, "raman_active": true, "kinetic_energy": "O 46%, Al 43%"}, {"frequency_cm-1": 607, "symmetry": "A (∥ b)", "relative_intensity": 10, "raman_active": true, "kinetic_energy": "O 59%, P 39%", "motion": "bends PO₄ groups"}, {"frequency_cm-1": 643, "symmetry": "B (⊥ b)", "relative_intensity": 16, "raman_active": true, "kinetic_energy": "O 59%, P 28%", "motion": "bends PO₄ groups"}, {"frequency_cm-1": 660, "symmetry": "A (∥ b)", "relative_intensity": 0, "raman_active": true, "kinetic_energy": "O 59%, P 28%", "motion": "bends PO₄ groups"}, {"frequency_cm-1": 689, "symmetry": "B (⊥ b)", "relative_intensity": 0, "raman_active": true, "kinetic_energy": "O 42%, P 28%, Al 28%"}, {"frequency_cm-1": 717, "symmetry": "B (⊥ b)", "relative_intensity": 19, "raman_active": true, "kinetic_energy": "O 37%, Al 33%, P 30%", "motion": "stretches Al–O"}, {"frequency_cm-1": 732, "symmetry": "A (∥ b)", "relative_intensity": 6, "raman_active": true, "kinetic_energy": "O 42%, Al 30%, P 28%", "motion": "bends PO₄ groups"}, {"frequency_cm-1": 1053, "symmetry": "A (∥ b)", "relative_intensity": 71, "raman_active": true, "kinetic_energy": "O 65%, P 35%", "motion": "stretches P–O antisymmetrically"}, {"frequency_cm-1": 1056, "symmetry": "B (⊥ b)", "relative_intensity": 85, "raman_active": true, "kinetic_energy": "O 66%, P 34%", "motion": "stretches P–O antisymmetrically"}, {"frequency_cm-1": 1064, "symmetry": "B (⊥ b)", "relative_intensity": 85, "raman_active": true, "kinetic_energy": "O 76%, P 22%", "motion": "stretches P–O"}, {"frequency_cm-1": 1082, "symmetry": "A (∥ b)", "relative_intensity": 0, "raman_active": true, "kinetic_energy": "O 98%", "motion": "stretches P–O symmetrically"}, {"frequency_cm-1": 1107, "symmetry": "A (∥ b)", "relative_intensity": 100, "raman_active": true, "kinetic_energy": "O 68%, P 31%", "motion": "stretches P–O antisymmetrically"}, {"frequency_cm-1": 1107, "symmetry": "B (⊥ b)", "relative_intensity": 98, "raman_active": true, "kinetic_energy": "O 68%, P 31%", "motion": "stretches P–O antisymmetrically"}, {"frequency_cm-1": 1121, "symmetry": "B (⊥ b)", "relative_intensity": 85, "raman_active": true, "kinetic_energy": "O 83%", "motion": "stretches P–O"}, {"frequency_cm-1": 1207, "symmetry": "A (∥ b)", "relative_intensity": 10, "raman_active": true, "kinetic_energy": "O 68%, P 32%", "motion": "stretches P–O antisymmetrically"}]}, "structure": {"cell": {"a": 7.044, "b": 7.028, "c": 6.911, "beta": 90.53}, "sites": [["Ga", "2a", 0, 0, 0], ["Al", "2b", 0, 0.6208, 0.5], ["P", "4c", 0.1871, 0.3086, 0.7498], ["O", "4c", 0.0551, 0.1387, 0.7855], ["O", "4c", 0.0682, 0.4833, 0.6981], ["O", "4c", 0.1836, 0.7655, 0.421], ["O", "4c", 0.1991, 0.8452, 0.0634]], "relaxed_in": "r²SCAN", "starting_structure": "a calculated one from the Materials Project"}, "ground_state": {"method": "r²SCAN", "program": "dft", "energy_above_hull_meV_per_atom": 8, "magnetic_order": "none"}, "notes_on_the_results": {"notes": ["The second strongest line, at 1107 cm⁻¹, is 98% as strong as the strongest, so a small error could make them change places.", "The Born charges, as means over directions and each element's atoms, are 2.89 for Ga, 2.91 for Al, 3.54 for P and −1.61 for O. A line's dipole needn't follow from the mean Born charges, since their principal values run from −2.80 to −0.92 for O."]}, "run_times": {"this_property": ["r²SCAN DFPT Γ-point phonons, permittivity and Born charges with their ground state (12 atoms, 64 k-points, further k-points of its own for the field's response): 15 s on 16 vCPUs (AMD EPYC)."]}}